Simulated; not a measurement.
{"formula": "TlTaS3", "space_group": "Pnma", "property": "band gap", "method": {"name": "HSE06, without phonons or spin–orbit coupling, but for the values that name the coupling", "program": "dft", "known_error": "In our tests on 150 semiconductors to which it gave 1 to 4 eV, HSE06 missed the measured gap by 0.3 eV on average, and was up to about 1 eV too narrow in ionic ones."}, "notes": ["HSE06's band edges were sought on its k-mesh, at points where the ground state's bands lie at or near their edges, and where its own levels pointed to a narrower gap. So a place that symmetry doesn't fix is usually taken from those bands, and is only rough.", "The change that spin–orbit coupling makes to the gap is from HSE06 made self-consistent with it.", "Coordinates of k are in the reciprocal axes of the conventional cell."], "values": {"band_gap_eV": 1.1, "gap_type": "indirect, but nearly direct", "valence_top_at": "near k = (0.08, 0, 0)", "conduction_bottom_at": "near k = (0.25, 0, 0)", "least_direct_gap_eV": 1.12, "least_direct_gap_at": "near k = (0.17, 0, 0)", "band_gap_with_spin_orbit_eV": 1.1, "least_direct_gap_with_spin_orbit_eV": 1.12}, "measured": ["The measured optical gap is 0.78 eV, at an unstated temperature, taken here to be of the form with space group Pnma (quoted by Panich et al., arXiv:cond-mat/0701688, 2007).", "A measured optical gap includes the effect of vibrations, which usually narrow it, by as much as 1 eV in the widest gaps. The exciton's binding lowers it too, and only some calculations include that. It can lie above a calculated one where the gap is indirect or forbidden, or where it is read from a Tauc plot, which depends on the kind of transition that is assumed.", "Measured: band gap 0.78 eV (chain structure of edge-sharing double octahedra, powder, optical measurement)."], "structure": {"cell": {"a": 9.34, "b": 3.519, "c": 14.456}, "sites": [["Tl", "4c", 0.0253, 0.25, 0.1726], ["Ta", "4c", 0.3389, 0.25, 0.9305], ["S", "4c", 0.2461, 0.25, 0.7875], ["S", "4c", 0.3082, 0.25, 0.5], ["S", "4c", 0.479, 0.25, 0.0982]], "relaxed_in": "r²SCAN", "starting_structure": "a measured one from the Crystallography Open Database"}, "ground_state": {"method": "r²SCAN", "program": "dft", "energy_above_hull_meV_per_atom": 0, "band_gap_eV": 0.72, "band_gap_with_spin_orbit_eV": 0.73, "magnetic_order": "none"}, "notes_on_the_results": {"notes": ["At their nearest, the two edges' k-points lie 0.11 Å⁻¹ apart."]}, "run_times": {"this_property": ["HSE06 single point with band energies (20 atoms, 32 k-points, bands at 5 k-points): 28 s on 32 vCPUs (AMD EPYC).", "HSE06 single point with band energies (20 atoms, 10 k-points, bands at 3 k-points): 26 s on 16 vCPUs (AMD EPYC).", "HSE06 single point (20 atoms, 32 k-points): 76 s on 32 vCPUs (AMD EPYC).", "HSE06+SOC single point with band energies (20 atoms, 10 k-points, bands at 3 k-points): 4.7 min on 32 vCPUs (AMD EPYC).", "Together these used 3.5 vCPU-hours."]}}